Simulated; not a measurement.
{"formula": "La2NiRhGe4", "space_group": "Amm2", "property": "surface energy and work function", "of": {"face": "(0 0 1)", "terminations": ["half a plane of Ge, with Ge at 1.45 Å and La at 2.56 Å beneath it as cut", "half a plane of Ge, with La at 1.16 Å beneath it as cut"]}, "method": {"name": "r²SCAN on a slab", "program": "dft", "known_error": "In our r²SCAN tests, work functions were 0.2 eV too low on average and up to 0.7 (37 faces of 16 crystals), and five elements' mean surface energies within 21% of measurement; compounds' are untested."}, "notes": ["The surface stress is rough: in our test on one face of a metal, it went from 0.8 to 1.9 N/m with the mesh and the thickness.", "The cut leaves half of one plane on each side, and a face that ends in a whole plane can have very different values.", "The cut breaks 26.7 La–Ge (3.27 to 3.40 Å), 5.3 Ge–Ge (2.59 Å) and 2.7 Rh–Ge (2.43 Å) bonds per nm², for the two new faces together.", "The slab's two sides differ, so its energy and stress are their means, and any pair of numbers is in the order of the terminations.", "The slab is bare and stoichiometric. A learned potential (PET-OMat) chose its cut and starting positions, from which r²SCAN relaxed it, with its middle held. A reconstruction may have been missed, and no other thickness was tried."], "values": {"mean_surface_energy_J_per_m2": 1.44, "work_function_eV": [5.07, 3.75], "mean_tensile_surface_stress_averaged_over_directions_N_per_m": 0.5, "outer_atoms_move_out_from_slab_middle_A": [{"Ge": -0.1}, {"Ge": -0.1}]}, "structure": {"cell": {"a": 4.289, "b": 4.363, "c": 17.106}, "sites": [["La", "2a", 0, 0, 0], ["La", "2b", 0.5, 0, 0.2173], ["Ni", "2a", 0, 0, 0.7896], ["Rh", "2b", 0.5, 0, 0.4258], ["Ge", "2a", 0, 0, 0.3542], ["Ge", "2a", 0, 0, 0.6525], ["Ge", "2b", 0.5, 0, 0.5678], ["Ge", "2b", 0.5, 0, 0.854]], "relaxed_in": "r²SCAN", "starting_structure": "a calculated one from the Open Quantum Materials Database", "slab": {"atoms": 32, "thickness_A": 17.1, "surface_cell": {"a": 4.36, "b": 8.58, "gamma": 90.0}}}, "ground_state": {"method": "r²SCAN", "program": "dft", "energy_above_hull_meV_per_atom": 1, "magnetic_order": "none"}, "notes_on_the_results": {"notes": ["Another cut of this face gives 1.38 J/m², as the mean of its two sides.", "Another cut of this face gives 1.39 J/m², as the mean of its two sides."]}, "run_times": {"this_property": ["The learned potential PET-OMat, first guess at the structure, which DFT may not use (8 atoms): 8 s on 4 vCPUs (AMD EPYC).", "The learned potential PET-OMat, screening and relaxations of candidate slabs, 4 runs (at most 112 atoms): from 18 s (1 face) to 3.0 min (13 faces) on 16 vCPUs, summing to 4.4 min.", "r²SCAN relaxation in a fixed cell, 5 runs (cell with vacuum): from 26 s (16 atoms, 81 k-points, 4 steps) to 78 s (32 atoms, 45 k-points, 6 steps) on 16 vCPUs (AMD EPYC), summing to 4.7 min.", "r²SCAN single point, 10 runs: from 27 s (8 atoms, 1,456 k-points) to 89 s (24 atoms, 91 k-points, cell with vacuum) on 16 vCPUs, summing to 8.6 min.", "Together these used 4.7 vCPU-hours.", "These runs were for 5 cuts of its faces together."]}}